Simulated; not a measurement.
{"formula": "Mo9O26", "space_group": "P2/c", "property": "effective masses", "method": {"name": "r²SCAN+U without spin–orbit coupling or phonons, as the bare bands' conductivity masses, averaged over each edge's carriers at 300 K", "program": "The DFT code and BoltzTraP2 26.3.1", "known_error": "We have no test on magnets, whose masses depend strongly on the functional and the U."}, "notes": ["A carrier's mass is the harmonic mean over directions.", "The distance to the next band is the least at one k-point, among the states within 0.1 eV of the edge.", "A density-of-states mass is that of one band with both spins which would hold as many carriers.", "The moments are held in their order, which a real crystal may have lost at 300 K. Another order, even of nearly the same energy, can halve or double a heavy mass.", "Values are capped at 50 mₑ. A heavier mass is only rough, and the interpolation's noise can make it far too light.", "These masses can depend strongly on the U, and with the same U two codes differed by a quarter in one of our tests. Real carriers in such a crystal may hop as small polarons, which are left out.", "Coordinates of k are in the reciprocal axes of the conventional cell.", "The remaining notes are on the crystal's structure and ground state.", "r²SCAN+U can choose the wrong magnetic order, or give one to a crystal that really has none."], "caution": "Some of these results are doubtful; see the notes after them.", "structure": {"cell": {"a": 14.616, "b": 4.058, "c": 16.973, "beta": 95.32}, "sites": [["Mo", "2e", 0, 0.0827, 0.25], ["Mo", "4g", 0.1108, 0.0818, 0.9555], ["Mo", "4g", 0.221, 0.0858, 0.6613], ["Mo", "4g", 0.3345, 0.0872, 0.3671], ["Mo", "4g", 0.4526, 0.0916, 0.5819], ["O", "2a", 0, 0, 0], ["O", "2e", 0, 0.5007, 0.25], ["O", "4g", 0.0598, -0.0028, 0.3539], ["O", "4g", 0.1149, 0.011, 0.7059], ["O", "4g", 0.1146, 0.5007, 0.9578], ["O", "4g", 0.1728, 0.0096, 0.561], ["O", "4g", 0.2282, 0.4945, 0.164], ["O", "4g", 0.234, 0.004, 0.4181], ["O", "4g", 0.2877, 0.0132, 0.2674], ["O", "4g", 0.3396, 0.4925, 0.8711], ["O", "4g", 0.347, 0.0106, 0.623], ["O", "4g", 0.4208, 0.0024, 0.4705], ["O", "4g", 0.4538, 0.4876, 0.0777], ["O", "4g", 0.4604, 0.0111, 0.8359]], "relaxed_in": "r²SCAN+U (U = 2.7 eV on Mo)", "starting_structure": "a calculated one from the Materials Project"}, "values": {"electron_mass_mₑ": 0.37, "electron_masses_by_direction_mₑ": {"normal to the ab plane": 0.14, "along a": 1.1, "along b": 5.0}, "electron_density_of_states_mass_mₑ": 1.3, "effective_density_of_conduction_states_at_300_K_per_cm3": 3.6e+19, "conduction_bottom_at": "zone-boundary point k = (0.5, 0, 0)", "distance_to_the_next_conduction_band_of_its_spin_eV": 0.0, "distance_to_the_conduction_bottom_of_the_other_spin_eV": 0.07, "hole_mass_mₑ": 0.3, "hole_masses_by_direction_mₑ": {"along c": 0.1, "normal to the bc plane": 7.3, "along b": "over 50"}, "hole_density_of_states_mass_mₑ": 1.5, "effective_density_of_valence_states_at_300_K_per_cm3": 4.8e+19, "valence_top_at": "zone-boundary point k = (0, 0.5, 0)", "distance_to_the_next_valence_band_of_its_spin_eV": 0.75, "distance_to_the_valence_top_of_the_other_spin_eV": 0.27}, "ground_state": {"method": "r²SCAN+U", "program": "dft", "energy_above_hull_meV_per_atom": 0, "magnetic_order": "ferrimagnetic", "kind_of_order_is_decided_in_this_method": false}, "notes_on_the_results": {"notes": ["Holes, whose edge lies at the zone-boundary point k = (0, 0.5, 0): 0.10 mₑ along c, 7.31 normal to the bc plane and 94 along b, with a harmonic mean of 0.30. Their density-of-states mass, that of one band with both spins which would hold as many carriers as all their valleys do, is 1.53 mₑ. At the edge's own wavevector, the next band of its spin lies 0.91 eV lower. Among the states within 0.1 eV of the edge, that vertical distance falls to about 0.75 eV. The other spin's edge lies about 0.27 eV lower.", "The real crystal may be a metal, without these band edges.", "The remaining notes are on the crystal's structure and ground state.", "The magnetic order is undecided, since the lowest states are too close to rank with confidence.", "Where a spin is spread over several atoms, as here, the gap in r²SCAN+U was mostly from a tenth to nearly all of HSE06's in our tests."]}, "run_times": {"this_property": ["r²SCAN+U single point with band energies, 10 runs (70 atoms, 48 k-points, spin-polarised): from 52 s (bands at 1 k-point) to 8.0 min (bands at 256 k-points) on 16 vCPUs (AMD EPYC), summing to 44 min.", "BoltzTraP2, band interpolation and Boltzmann transport (70 atoms, 23 bands, 669 irreducible k-points): 19 s on 4 vCPUs (AMD EPYC).", "Together these used 12 vCPU-hours."]}}